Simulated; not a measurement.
{"material": "amorphous Y₂O₃", "defect": "H in place of O", "method": "These results are calculated by density functional theory, in the hybrid HSE06 unless a key names another functional. The film is modelled by 6 periodic cells, with no surface, which were chosen from 12 for a low energy and a wide gap. First the learned potential PET-MAD-S 1.6 quenched them from the melt at about 600 K/ps, with springs to keep hot anions from pairing. r²SCAN then aged each by keeping whichever of over 100 local disturbances lowered it, and r²SCAN+rVV10 relaxed it to zero stress. Plain r²SCAN then relaxed its atoms once more. Each site is a random O atom of a cell. The film only relaxes about the defect, and isn't melted or annealed with it, so an impurity that was there during growth may be bonded otherwise. Our plane-wave PAW DFT code relaxed each charge at fixed volume and spin, first in r²SCAN (500 eV) from distorted starts and from the neighbouring charges' structures, and then in HSE06 (450 eV) from the best of those, at the k-point (¼, ¼, ¼), with Γ too for the band edges. Spin–orbit coupling and zero-point motion are left out. Charged cells have Kumagai and Oba's correction, and vertical levels that of Gake et al., both in our own code, with the film's dielectric constants from perturbation theory in r²SCAN, at Γ in one to three of its cells.", "known_error": "In our tests, mostly on vacancies, H and main-group guests in oxides and nitrides, a site's thermodynamic level in HSE06 moved by 0.05 eV in VASP at the same structures (root mean square), by 0.2 in a cell four times as large, and by 0.2 with 60% more starts, which moved a mean of six sites by 0.1. Most hardly moved, and a few by 1 eV or more. Those starts moved HSE06's vertical levels by 0.4 eV, and formation energies in both HSE06 and r²SCAN by 0.2, apart from two sites in Si₃N₄. Where we compared them, HSE06's gaps of such cells lay from about 1.5 eV under measured ones (SiO₂ and AlN) to about 1 over (Nb₂O₅), so whether a level near an edge is in a real film's gap isn't settled.", "check_against_measurements": "In HSE06, eleven vertical levels in amorphous oxides were 0.9 eV from measured absorption, photoemission and detrapping energies (root mean square), which misses our bar of 0.6, though an absorption also has the attraction that these leave out. The error in a change was 1.2 eV, against 2.1 for predicting none. HSE06's thermodynamic levels in two silicate glasses failed against redox potentials in melts: under 80% of pairs were in order, and changes were worse than predicting none. A melt compensates each charge and these cells don't, and the errors follow the defect's charge, by about 1 eV for each unit.", "definitions": "A level is the Fermi level at which two relaxed charges are equal in energy, whatever barrier lies between them. A vertical level keeps the atoms of its first charge, and has no attraction between electron and hole. Each method's edges are its own highest filled and lowest empty levels of the same cell with nothing added. They can be tail states, and they and the film's own traps can lie on the miscoordinated atoms that a fast quench leaves. U is the level at which a charge gains an electron less that at which it loses one. It is given only at sites where every carrier is on or beside the defect, so its mean needn't be the difference of the mean levels. A carrier counts as spread if under about half of it lies in a sphere of 15 atoms' volume. So small a cell can't hold a shallow, hydrogen-like state. A state with no unpaired electron is spin-restricted. Each method has its own state of each charge, which is the lowest that it found, except that one with a spread carrier has to be 0.7 eV lower to count, and one with a carrier trapped elsewhere 0.5 eV. Charges that weren't tried can be lower, as the film itself can trap further carriers. A bond is any contact within 0.45 Å of the covalent radii's sum that no third atom bridges at over 80°. Formation energies have the Fermi level at the method's own valence edge, and exchange atoms with H₂ molecules and O₂ molecules. They leave out what the glass itself gained, where undoing the defect shows a gain. An atom's spin or share is that in its Voronoi cell.", "charges_tried": ["+1", "0", "−1"], "site": "5 of 6", "place_angstrom": [-1.37, 5.92, 9.82], "bonds_of_the_O_that_was_there_in_r2scan": "Y at 2.21, Y at 2.29, Y at 2.53, Y at 2.82 Å", "the_host_cells_atoms_by_number_of_bonds_in_r2scan": {"O": {"3": 5, "4": 52, "5": 5, "6": 1}, "Y": {"5": 7, "6": 26, "7": 9}}, "structure_before_relaxing_made_from_the_r2scan_host": {"lattice_angstrom": [[11.606, -0.071, -0.115], [-0.07, 11.748, 0.019], [-0.113, 0.019, 11.492]], "positions_angstrom": {"O1": [10.02, 11.46, 0.29], "O2": [5.83, 6.68, 4.53], "O3": [5.12, 6.99, 0.14], "O4": [5.86, 2.16, 5.34], "O5": [7.75, 8.79, 0.05], "O6": [5.95, 8.96, 6.65], "O7": [10.16, 11.5, 8.87], "O8": [7.33, 9.49, 8.81], "O9": [3.07, 3.75, 8.38], "O10": [5.1, 6.6, 9.06], "O11": [9.35, 2.87, 2.49], "O12": [8.07, 8.99, 4.51], "O13": [7.64, 5.45, 11.16], "O14": [9.3, 3.18, 8.11], "O15": [1.24, 4.76, 2.59], "O16": [7.51, 0.63, 9.1], "O17": [7.93, 6.79, 2.24], "O18": [1.16, 11.25, 11.47], "O19": [6.03, 9.17, 2.44], "O20": [0.23, 3.73, 6.17], "O21": [3.71, 4.1, 11.32], "O22": [0.75, 6.33, 7.71], "O23": [4.55, 1.02, 8.85], "O24": [3.56, 6.6, 2.32], "O25": [1.36, 7.39, 4.32], "O26": [1.28, 2.33, 0.4], "O27": [5.48, 4.69, 6.63], "O28": [10.47, 6.17, 4.54], "O29": [8.05, 6.95, 6.63], "O30": [3.5, 7.1, 6.79], "O31": [1.9, 6.81, 10.3], "O32": [2.93, 2.12, 5.91], "O33": [4.46, 9.83, 8.83], "O34": [0.55, 2.98, 9.22], "O35": [1.55, 0.53, 8.9], "O36": [5.76, 4.65, 2.21], "O37": [11.71, 2.28, 3.41], "O38": [7.71, 11.38, 6.36], "O39": [3.32, 11.13, 2.91], "O40": [9.93, 2.49, 11.21], "O41": [8.01, 4.54, 4.17], "O42": [1.34, 8.44, 1.75], "O43": [7.36, 2.76, 0.34], "O44": [10.38, 8.77, 10.64], "O45": [3.64, 4.59, 4.29], "O46": [10.52, 8.72, 7.36], "O47": [6.99, 11.58, 0.38], "O48": [9.33, 1.84, 5.33], "O49": [1.23, 9.65, 5.9], "O50": [4.47, 11.13, 6.07], "O51": [4.02, 9.57, 11.51], "O52": [10.23, 5.37, 1.35], "O53": [5.89, 11.7, 3.49], "O54": [3.1, 2.28, 2.96], "O55": [11.45, 0.51, 6.31], "O56": [3.75, 8.88, 4.64], "O57": [10.14, 8.36, 1.98], "O58": [1.7, 9.36, 8.74], "O59": [6.21, 3.4, 9.33], "O60": [0.49, 11.15, 2.89], "O61": [3.98, 0.79, 0.1], "O62": [8.89, 11.62, 3.09], "Y63": [11.05, 4.48, 8.16], "Y64": [1.29, 2.04, 7.31], "Y65": [5.9, 6.76, 6.98], "Y66": [10.87, 0.44, 4.15], "Y67": [3.0, 7.7, 0.5], "Y68": [3.5, 4.34, 1.99], "Y69": [5.75, 9.66, 4.62], "Y70": [9.14, 1.1, 7.5], "Y71": [5.92, 11.11, 7.82], "Y72": [2.93, 10.94, 10.0], "Y73": [8.73, 1.19, 1.16], "Y74": [2.66, 2.59, 10.25], "Y75": [5.09, 10.95, 1.5], "Y76": [8.31, 9.07, 6.86], "Y77": [11.31, 3.44, 1.38], "Y78": [1.81, 3.44, 4.46], "Y79": [5.71, 8.55, 10.22], "Y80": [5.97, 1.46, 10.52], "Y81": [1.9, 9.57, 3.72], "Y82": [8.55, 10.51, 10.28], "Y83": [10.03, 3.69, 4.56], "Y84": [9.22, 7.06, 0.11], "Y85": [4.16, 0.9, 4.5], "Y86": [3.44, 6.72, 4.57], "Y87": [11.41, 0.99, 10.36], "Y88": [11.44, 9.84, 0.88], "Y89": [5.53, 5.09, 10.64], "Y90": [0.03, 6.72, 2.7], "Y91": [8.31, 6.74, 4.47], "Y92": [8.25, 9.46, 2.32], "Y93": [2.88, 5.96, 8.52], "Y94": [5.84, 4.29, 4.56], "Y95": [0.21, 10.6, 7.73], "Y96": [4.86, 2.85, 7.46], "Y97": [8.44, 3.7, 10.05], "Y98": [0.1, 7.53, 6.05], "Y99": [5.78, 7.0, 2.2], "Y100": [7.98, 4.49, 1.81], "Y101": [2.11, 0.73, 1.7], "Y102": [7.55, 0.89, 4.58], "Y103": [3.33, 9.3, 6.91], "Y104": [0.04, 7.68, 9.42], "H105": [-1.37, 5.92, 9.82]}}, "gap_in_hse06_ev": 5.01, "gap_in_r2scan_ev": 3.98, "levels": [{"charges": "+1/0", "above_valence_edge_in_hse06_ev": 4.49, "below_conduction_edge_in_hse06_ev": 0.52, "above_valence_edge_in_r2scan_ev": 3.66, "notes_on_hse06": ["Here a carrier lies mainly on the film's atoms beyond the defect's first neighbours at charge 0, in a trap that the film has anyway or that the defect made."]}, {"charges": "0/−1", "above_valence_edge_in_hse06_ev": 4.74, "below_conduction_edge_in_hse06_ev": 0.27, "above_valence_edge_in_r2scan_ev": 3.9, "notes_on_hse06": ["Here a carrier lies mainly on the film's atoms beyond the defect's first neighbours at charge 0 and −1, in a trap that the film has anyway or that the defect made."]}], "states_in_hse06": [{"charge": "+1", "unpaired_electrons": 0, "lowest_of_the_charges_tried_at_fermi_levels": "below 4.49 eV", "formation_energy_in_hse06_ev": 0.56, "formation_energy_in_r2scan_ev": 1.6, "correction_included_in_hse06_ev": 0.05, "bonds_of_the_added_H": "Y at 2.30, Y at 2.48 Å", "unpaired_electrons_tried_in_either_method": [0], "starts": {"HSE06": 1, "r²SCAN": 7}, "largest_force_ev_per_angstrom": 0.028, "relaxed_positions_of_atoms_that_moved_over_0.15_angstrom": {"O44": [10.48, 8.59, 10.72], "Y63": [11.1, 4.39, 8.01], "Y84": [9.16, 7.14, 0.25], "Y104": [0.2, 7.79, 9.41]}}, {"charge": "0", "unpaired_electrons": 1, "carriers": "some trapped elsewhere in the film", "lowest_of_the_charges_tried_at_fermi_levels": "above 4.49 eV and below 4.74 eV", "formation_energy_in_hse06_ev": 5.06, "formation_energy_in_r2scan_ev": 5.26, "bonds_of_the_added_H": "Y at 2.31, Y at 2.52 Å", "atoms_with_most_spin": [{"atom": "Y66", "spin": 0.15, "from_the_added_atom_angstrom": 7.7, "bonds": "O at 2.20, O at 2.21, O at 2.23, O at 2.28, O at 2.39 Å"}, {"atom": "Y98", "spin": 0.14, "from_the_added_atom_angstrom": 4.3, "bonds": "O at 2.15, O at 2.23, O at 2.25, O at 2.30, O at 2.40 Å"}, {"atom": "Y76", "spin": 0.11, "from_the_added_atom_angstrom": 4.8, "bonds": "O at 2.14, O at 2.28, O at 2.37, O at 2.38, O at 2.42, O at 2.43 Å"}], "other_minima": [{"uncorrected_energy_over_this_in_hse06_ev": 0.34, "unpaired_electrons": 1}, {"uncorrected_energy_over_this_in_hse06_ev": 0.37, "unpaired_electrons": 1}], "unpaired_electrons_tried_in_either_method": [1], "starts": {"HSE06": 3, "r²SCAN": 15}, "largest_force_ev_per_angstrom": 0.031, "relaxed_positions_of_atoms_that_moved_over_0.15_angstrom": {"O12": [7.92, 8.98, 4.47], "O44": [10.46, 8.61, 10.74], "O46": [10.57, 8.68, 7.54], "Y63": [11.11, 4.41, 8.0], "Y84": [9.16, 7.13, 0.25], "Y104": [0.19, 7.83, 9.4]}}, {"charge": "−1", "unpaired_electrons": 2, "carriers": "some trapped elsewhere in the film", "lowest_of_the_charges_tried_at_fermi_levels": "above 4.74 eV", "formation_energy_in_hse06_ev": 9.8, "formation_energy_in_r2scan_ev": 9.17, "correction_included_in_hse06_ev": 0.18, "bonds_of_the_added_H": "Y at 2.28, Y at 2.56 Å", "atoms_with_most_spin": [{"atom": "Y102", "spin": 0.24, "from_the_added_atom_angstrom": 7.5, "bonds": "O at 2.14, O at 2.19, O at 2.24, O at 2.27, O at 2.30 Å"}, {"atom": "Y98", "spin": 0.17, "from_the_added_atom_angstrom": 4.3, "bonds": "O at 2.15, O at 2.24, O at 2.26, O at 2.31, O at 2.39 Å"}, {"atom": "Y66", "spin": 0.14, "from_the_added_atom_angstrom": 7.6, "bonds": "O at 2.19, O at 2.22, O at 2.25, O at 2.26, O at 2.36 Å"}, {"atom": "Y76", "spin": 0.12, "from_the_added_atom_angstrom": 4.8, "bonds": "O at 2.14, O at 2.27, O at 2.40, O at 2.41, O at 2.41, O at 2.41 Å"}], "other_minima": [{"uncorrected_energy_over_this_in_hse06_ev": 0.07, "unpaired_electrons": 0}], "unpaired_electrons_tried_in_either_method": [0, 2], "starts": {"HSE06": 2, "r²SCAN": 19}, "largest_force_ev_per_angstrom": 0.031, "relaxed_positions_of_atoms_that_moved_over_0.15_angstrom": {"O11": [9.56, 3.03, 2.43], "O12": [7.9, 9.0, 4.44], "O37": [11.93, 2.0, 3.23], "O44": [10.49, 8.56, 10.76], "O46": [10.57, 8.66, 7.58], "O49": [1.32, 9.6, 6.01], "O52": [10.39, 5.49, 1.19], "Y63": [11.11, 4.38, 7.95], "Y84": [9.14, 7.14, 0.27], "Y92": [8.18, 9.61, 2.33], "Y101": [1.87, 0.79, 1.89], "Y104": [0.18, 7.78, 9.42], "H105": [-1.39, 5.77, 9.68]}}]}